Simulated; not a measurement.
{"formula": "Co2Ni3Pt3", "space_group": "Pmmm", "property": "relaxed structure and formation energy", "method": {"name": "r²SCAN", "program": "dft", "known_error": "On magnetic metals in our tests, it missed measured formation enthalpies by 0.08 eV per atom and volumes by 2% on average. Its competing phases and elements may have used any of our builds. Put on one zero, their energies agreed within 0.13 meV per atom in nine of ten, but about one magnetic run in fifty ended in another state."}, "notes": ["A learned potential took the relaxation's first steps, and DFT finished it. No distortion of lower symmetry was looked for, except any that an order of spins or orbitals brings, so the crystal may be unstable against one.", "The values with spin–orbit coupling rest on a further run, with no atom moved and the spins started along c. All the others leave it out.", "The hull is built from a list of measured and predicted phases of these elements, in the same method. Most of those were relaxed by a learned potential and then loosely by DFT, which in a few left the potential's cell as it was.", "In our tests the cohesive energies of 22 transition metals missed by 0.4 eV per atom on average, and a compound carries its elements' errors in proportion.", "The states at the Fermi level are averaged over about 0.1 eV.", "A label such as Ni1 counts that element's sites, in the structure's order.", "The formation energy is relative to ferromagnetic fcc Co (lower in r²SCAN than its usual form), ferromagnetic fcc Ni and fcc Pt.", "r²SCAN puts the magnetic metals Cr, Fe and Co too low in energy beside many of their compounds, so one that has been made can seem unstable, most of all where that element is among its competing phases. In our tests, the formation energies of CoSb, Co₂P, Zr₂Co, HfCo₂, FeGe, FeSi and Cr₃Si lay about 0.1 to 0.2 eV per atom above measured ones, but those of Pt's alloys with Cr or Fe (CrPt₃, FePt, FePt₃ and Fe₃Pt) lay about as far below.", "r²SCAN can give a metal moments that are too large, or that the real one lacks, and can choose the wrong order."], "structure": {"cell": {"a": 3.62, "b": 3.742, "c": 7.49}, "sites": [["Co", "2q", 0, 0, 0.2408], ["Ni", "1b", 0.5, 0, 0], ["Ni", "1e", 0, 0.5, 0], ["Ni", "1g", 0, 0.5, 0.5], ["Pt", "1d", 0.5, 0, 0.5], ["Pt", "2t", 0.5, 0.5, 0.2399]], "relaxed_in": "r²SCAN", "before_relaxation": {"source": "a calculated one from the Alexandria database", "space_group": "Pmmm", "cell": {"a": 3.665, "b": 3.754, "c": 7.518}, "sites": [["Co", "2q", 0, 0, 0.2416], ["Ni", "1b", 0.5, 0, 0], ["Ni", "1e", 0, 0.5, 0], ["Ni", "1g", 0, 0.5, 0.5], ["Pt", "1d", 0.5, 0, 0.5], ["Pt", "2t", 0.5, 0.5, 0.2394]]}}, "values": {"formation_energy_eV_per_atom": -0.108, "energy_above_hull_meV_per_atom": 16, "cohesive_energy_eV_per_atom": 5.17, "band_gap_eV": 0.0, "states_at_fermi_level_per_eV_per_atom": 0.83, "unenhanced_sommerfeld_coefficient_mJ_per_K2_per_mol_of_atoms": 1.96, "density_g_per_cm3": 14.39, "volume_Å3_per_atom": 12.68, "magnetic_order": "ferromagnetic", "kind_of_order_is_decided_in_this_method": true, "net_moment_μB_per_formula_unit": 7.92, "formation_energy_with_spin_orbit_eV_per_atom": -0.103, "band_gap_with_spin_orbit_eV": 0.0, "states_at_fermi_level_with_spin_orbit_per_eV_per_atom": 0.86, "dimensions_of_bonding": 3, "is_polar": false, "nearest_neighbours_Å": {"Ni–Pt": 2.55, "Co–Ni": 2.56}, "neighbours": {"Co": "6 Ni (2 at 2.56, 2 at 2.60 and 2 at 2.70 Å) and 6 Pt (4 at 2.60 and 2 at 2.65 Å) [cuboctahedron]", "Ni1": "4 Co at 2.56 Å, 4 Pt at 2.59 Å and 4 Ni at 2.60 Å [cuboctahedron]", "Ni2": "4 Pt at 2.55 Å, 4 Co at 2.60 Å and 4 Ni at 2.60 Å [cuboctahedron]", "Ni3": "8 Pt (4 at 2.60 and 4 at 2.66 Å) and 4 Co at 2.70 Å [cuboctahedron]", "Pt1": "4 Ni at 2.60 Å, 4 Co at 2.65 Å and 4 Pt at 2.70 Å [cuboctahedron]", "Pt2": "6 Ni (2 at 2.55, 2 at 2.59 and 2 at 2.66 Å), 4 Co at 2.60 Å and 2 Pt at 2.70 Å [cuboctahedron]"}, "shortest_distances_of_other_pairs_Å": {"Co–Co": 3.61}, "lowest_mixture_of_other_formulas": [{"formula": "NiPt", "space_group": "P4/mmm", "share_of_atoms": 0.5, "formation_energy_eV_per_atom": -0.132, "structure_is_from": "the Materials Project"}, {"formula": "Co2NiPt", "space_group": "Cmcm", "share_of_atoms": 0.5, "formation_energy_eV_per_atom": -0.117, "structure_is_from": "our own calculations"}], "energy_above_that_mixture_meV_per_atom": 16}, "notes_on_the_results": {"notes": ["Another structure of this formula, one from Alexandria in space group Immm, lies 5 meV per atom below the crystal. That structure has a formation energy of −0.113 eV per atom and 12.5 Å³ per atom, and is listed with 8 atoms in its primitive cell. On its own mesh of k-points, that structure's gap is zero in r²SCAN."]}, "run_times": {"relaxation_and_ground_state": ["The learned potential PET-OMat, first guess at the structure, which DFT may not use (8 atoms): 8 s on 4 vCPUs (Intel Xeon).", "r²SCAN single point, 15 runs (8 atoms): from 10 s (448 k-points, light settings) to 31 s (448 k-points, spin-polarised, light settings) on 4 vCPUs, summing to 5.7 min.", "r²SCAN single point, 15 runs (spin-polarised): from 19 s (8 atoms, 900 k-points) to 1.9 min (16 atoms, 216 k-points, light settings) on 16 vCPUs, summing to 12 min.", "r²SCAN relaxation, 8 runs (spin-polarised): from 11 s (8 atoms, 392 k-points, 2 steps) to 2.7 min (16 atoms, 192 k-points, 6 steps) on 16 vCPUs, summing to 8.7 min.", "r²SCAN single point, 3 runs (16 atoms, spin-polarised, light settings): from 65 s (216 k-points) to 7.3 min (224 k-points) on 16 vCPUs, summing to 14 min.", "r²SCAN single point with band energies (8 atoms, 900 k-points, bands at 373 k-points, spin-polarised): 22 s on 16 vCPUs (AMD EPYC).", "r²SCAN single point with density of states (8 atoms, 160 k-points, 1,280-point k-mesh for the density of states, spin-polarised): 17 s on 16 vCPUs (AMD EPYC).", "r²SCAN+SOC single point with density of states (8 atoms, 160 k-points, 1,280-point k-mesh for the density of states): 40 s on 16 vCPUs (AMD EPYC).", "Together these used 9.9 vCPU-hours."]}}